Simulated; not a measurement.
{"material": "amorphous SiO₂/largely crystalline HfO₂ with an oxide layer of 75% Ti and 25% Tc", "family": "dipole layers between amorphous silica and largely crystalline hafnia", "design": {"dopant": "Tc", "codopant": "Ti", "share": 75}, "added_cations_1e14_per_cm2": {"Tc": 1.81, "Ti": 5.44}, "method": "Learned potentials made this structure. NEP89 quenched the two films, and PET-MAD relaxed them, and then, with every mass set to 25 u, melted the middle of the stack at 5000 K, held it at 3200 K for 4.5 ps, cooled it to 1400 K in 9 ps and then to 100 K, and relaxed it. r²SCAN at 500 eV (PAW, Γ point, dipole correction) then relaxed it for up to 12 steps, towards 0.12 eV/Å. Atoms tagged 0 stayed where the potentials put them, and those tagged 2 moved as one body. The undoped stacks' and crystalline oxides' values were calculated beforehand in the DFT code, with the same PAW files. A threshold shift is the vacuum step of a blank, which is the same stack with a layer of HfO₂, less this stack's. In trials with Tc alone, no chain of bonds joined the silica to the hafnia in 8 of 11 cells. The shift of such a cell is that of two separate faces with the oxide between them, and not of a bonded gate stack.", "check_against_measurements": "This method missed its check: for six elements, differences between mean shifts were 0.32 V off, where 0.25 was allowed and predicting no change gives 0.44. That supports a large change's direction, and not its size. The other quantities are unchecked. No measured shift was compared for Tc. Measured with Ti alone, in other stacks: about +0.25 V for 1 nm of its oxide (Maeng et al., Applied Physics Letters 96, 082905, 2010).", "limits": "There is no silicon channel, gate metal or fixed charge, and the layer was put at the interface by hand. The potentials have no explicit long-range electrostatics. PET-MAD's energies favour large dipoles more than r²SCAN's do, so it probably exaggerates differences between layers. The slab's free faces can set its gap. The melt's height is fixed by an assumed volume for each oxide, which the added thickness mostly repeats.", "note": "This is one small glass. Its step scatters from glass to glass by 0.6 to 1.2 V, depending on the layer, so only the mean of many is a prediction. A state's shares are as the DFT code divides it among the atoms, and another division would give other shares.", "zero_of_the_shifts": "The blank only adds HfO₂ to HfO₂, which should shift nothing, yet its vacuum step lies 0.26 ± 0.05 V from that of the stack with no layer, for an unknown cause. So the zero of these shifts is unsure by about that much, and those from the blank were mostly more negative than the measured ones.", "threshold_shift_of_all_cells_V": {"mean": -0.349, "standard_error": 0.079, "cells": 114, "mean_from_the_stack_with_no_layer": -0.101}, "r2SCAN": {"vacuum_step_hafnia_less_silica_eV": -1.74, "slab_gap_eV": 1.842, "highest_filled_state_shares": {"Si": 0.0, "O": 0.92, "Hf": 0.04, "Ti": 0.04, "Tc": 0.0}, "lowest_empty_state_shares": {"Si": 0.0, "O": 0.45, "Hf": 0.01, "Ti": 0.06, "Tc": 0.47}, "threshold_shift_V": -0.038, "largest_force_left_eV_per_angstrom": 0.084, "dopants": {"Tc": {"effective_coordination_number": 3.9, "oxygen_bond_angstrom": 1.722, "share_of_its_oxygens_on_Si": 0.0, "share_of_its_oxygens_on_Hf": 0.25}, "Ti": {"effective_coordination_number": 4.54, "oxygen_bond_angstrom": 1.887, "share_of_its_oxygens_on_Si": 0.09, "share_of_its_oxygens_on_Hf": 0.61}}, "Si_O_Si_bridges": 47, "oxygens_on_one_Si": 2, "O_O_bonds": 0}, "structure_from_the_learned_potentials": {"cell_angstrom": [10.5, 10.5, 30.0], "elements": "Si O O Si O O O O O O O O O O Si O O O O Si O Si O Si O O O Si O O Si O Si Si O O O O O Si O O Si Si Si Si Si O O O O O O Si Si O O O Si Si Si Si O O O O O O Si Si O O O O O Hf O O Hf Hf O O O Hf Hf O Hf O Hf O O Hf O O O O O O O O O O Hf Hf O Hf O Hf Hf Hf O O Hf O O O O O O O O Hf O O O O O O Hf O O Hf O Hf Hf O Hf O Hf Hf Hf O O O O Ti Ti O O O O O O O Ti Ti O O Tc O O Ti O O O O O Tc Ti O O", "tags": "011000001100101101111111010100100110011011101011111001101100001100000110122221121212221222111222221221211121111121112211121121211222111122212122111111111111111111111111111", "positions_angstrom": [[5.218, 5.362, 8.074], [1.146, 5.823, 11.545], [8.022, 3.854, 9.314], [4.324, 3.213, 6.186], [1.137, 1.319, 6.001], [6.629, 0.207, 6.204], [0.399, 10.289, 8.156], [4.559, 6.758, 7.516], [2.484, 3.8, 10.279], [8.449, 3.409, 15.168], [2.836, 3.386, 5.544], [2.194, 7.564, 6.731], [0.804, 8.044, 9.999], [7.838, 1.337, 8.321], [1.39, 2.951, 9.434], [9.439, 6.056, 10.102], [4.456, 1.588, 6.314], [9.013, 9.199, 9.818], [5.826, 7.084, 11.941], [10.342, 1.292, 11.25], [5.416, 5.532, 9.679], [4.415, 9.823, 9.49], [3.641, 0.231, 10.578], [6.104, 2.703, 12.034], [0.028, 6.51, 5.583], [10.042, 10.314, 11.863], [10.154, 7.907, 7.736], [0.085, 6.875, 10.929], [5.563, 3.87, 5.309], [4.366, 4.037, 7.608], [1.647, 2.295, 13.289], [4.326, 9.26, 6.363], [7.028, 4.199, 6.011], [9.346, 4.767, 9.145], [9.702, 7.736, 12.001], [3.38, 8.829, 8.728], [7.637, 2.713, 6.22], [5.564, 8.95, 10.21], [4.695, 1.974, 12.316], [1.472, 2.885, 6.28], [3.712, 5.63, 11.698], [7.476, 9.196, 12.028], [5.925, 8.721, 11.765], [0.607, 7.782, 6.413], [2.377, 4.741, 11.614], [0.201, 0.11, 6.534], [9.003, 9.119, 11.469], [5.993, 4.343, 11.992], [0.238, 2.226, 12.484], [7.24, 7.196, 20.734], [6.598, 5.603, 16.275], [1.792, 2.91, 7.872], [9.182, 0.542, 6.223], [5.28, 5.656, 11.311], [7.815, 2.274, 9.64], [9.522, 5.233, 7.633], [6.475, 2.184, 10.528], [1.044, 1.518, 10.144], [10.381, 8.952, 8.969], [7.81, 1.194, 6.719], [5.103, 0.162, 6.756], [3.623, 8.076, 7.302], [0.049, 3.807, 9.558], [8.966, 1.75, 10.603], [5.194, 0.178, 8.363], [0.514, 9.245, 5.699], [6.644, 5.122, 7.306], [0.252, 3.848, 5.807], [9.777, 5.136, 6.045], [3.941, 0.559, 12.153], [2.306, 3.732, 12.881], [8.309, 4.967, 5.324], [7.079, 4.676, 21.023], [5.509, 8.518, 22.866], [5.51, 5.799, 22.681], [2.013, 7.054, 24.263], [2.011, 5.8, 22.681], [7.222, 9.85, 20.952], [9.118, 6.375, 20.635], [5.507, 1.798, 24.255], [0.76, 1.491, 17.323], [3.757, 0.505, 24.619], [3.824, 9.923, 20.957], [7.258, 9.636, 23.152], [0.26, 4.391, 23.169], [2.006, 3.273, 22.873], [3.918, 8.751, 19.236], [7.256, 2.946, 24.689], [9.006, 1.798, 24.257], [9.009, 3.277, 22.876], [2.11, 4.743, 18.937], [3.598, 3.253, 19.382], [0.006, 6.99, 17.682], [7.258, 8.2, 24.685], [2.002, 0.55, 22.668], [9.013, 5.804, 22.688], [9.006, 0.551, 22.668], [2.011, 8.52, 22.865], [1.588, 2.446, 19.845], [0.257, 2.945, 24.69], [5.507, 0.547, 22.667], [3.797, 4.647, 21.01], [3.759, 4.388, 23.162], [2.13, 0.756, 20.65], [4.089, 4.31, 16.224], [5.497, 6.138, 20.585], [3.761, 8.202, 24.684], [2.166, 6.075, 20.526], [7.527, 3.37, 19.587], [0.258, 3.808, 19.115], [9.071, 8.197, 19.555], [7.439, 3.486, 17.59], [5.51, 7.052, 24.264], [4.194, 6.934, 16.602], [3.836, 7.222, 20.882], [4.97, 5.074, 18.721], [7.256, 0.504, 24.624], [3.762, 5.757, 24.636], [6.656, 0.028, 15.948], [7.341, 1.845, 20.951], [5.612, 2.631, 19.36], [3.76, 9.637, 23.148], [0.483, 7.253, 20.723], [0.291, 4.734, 20.977], [7.26, 5.757, 24.642], [3.522, 1.683, 18.066], [9.01, 8.523, 22.874], [0.228, 10.17, 20.871], [8.871, 0.567, 20.478], [5.51, 3.272, 22.87], [0.267, 5.758, 24.645], [2.006, 1.798, 24.256], [5.704, 2.265, 15.747], [5.554, 0.926, 20.563], [4.802, 0.688, 16.853], [3.134, 0.623, 15.735], [0.261, 9.638, 23.15], [0.254, 0.503, 24.625], [9.012, 7.055, 24.27], [0.566, 8.576, 19.069], [7.259, 4.391, 23.167], [8.944, 1.053, 15.833], [3.757, 2.946, 24.685], [0.264, 8.201, 24.684], [5.581, 7.617, 19.057], [8.156, 9.944, 16.777], [7.232, 1.86, 15.025], [3.721, 9.47, 17.354], [1.103, 7.352, 15.061], [2.026, 10.073, 19.063], [8.954, 5.038, 19.147], [7.077, 2.13, 13.209], [4.888, 9.739, 12.604], [9.376, 2.379, 19.643], [2.071, 0.1, 17.085], [7.215, 8.656, 19.277], [0.721, 9.261, 17.056], [2.534, 0.949, 12.905], [10.253, 7.517, 16.02], [9.196, 6.185, 15.623], [8.379, 10.486, 18.587], [10.342, 2.293, 16.05], [2.283, 7.514, 18.98], [7.508, 8.393, 17.463], [1.148, 2.38, 14.816], [5.588, 10.257, 18.892], [3.79, 1.932, 20.933], [4.993, 5.512, 16.949], [8.396, 4.521, 16.53], [10.155, 3.907, 17.078], [9.249, 8.869, 15.501]]}, "structure_after_r2SCAN": {"cell_angstrom": [10.5, 10.5, 30.0], "elements": "Si O O Si O O O O O O O O O O Si O O O O Si O Si O Si O O O Si O O Si O Si Si O O O O O Si O O Si Si Si Si Si O O O O O O Si Si O O O Si Si Si Si O O O O O O Si Si O O O O O Hf O O Hf Hf O O O Hf Hf O Hf O Hf O O Hf O O O O O O O O O O Hf Hf O Hf O Hf Hf Hf O O Hf O O O O O O O O Hf O O O O O O Hf O O Hf O Hf Hf O Hf O Hf Hf Hf O O O O Ti Ti O O O O O O O Ti Ti O O Tc O O Ti O O O O O Tc Ti O O", "tags": "011000001100101101111111010100100110011011101011111001101100001100000110122221121212221222111222221221211121111121112211121121211222111122212122111111111111111111111111111", "positions_angstrom": [[5.218, 5.362, 8.074], [1.177, 5.853, 11.532], [8.061, 3.854, 9.322], [4.324, 3.213, 6.186], [1.137, 1.319, 6.001], [6.629, 0.207, 6.204], [0.399, 10.289, 8.156], [4.559, 6.758, 7.516], [2.556, 3.932, 10.156], [9.013, 4.097, 14.973], [2.836, 3.386, 5.544], [2.194, 7.564, 6.731], [0.821, 8.062, 9.99], [7.838, 1.337, 8.321], [1.439, 3.008, 9.431], [9.455, 6.079, 10.102], [4.456, 1.588, 6.314], [9.022, 9.204, 9.82], [5.939, 7.072, 11.925], [10.432, 1.32, 11.277], [5.455, 5.539, 9.665], [4.446, 9.806, 9.49], [3.77, 0.263, 10.605], [6.245, 2.756, 12.066], [0.028, 6.51, 5.583], [10.102, 10.33, 11.847], [10.154, 7.907, 7.736], [0.105, 6.896, 10.922], [5.563, 3.87, 5.309], [4.366, 4.037, 7.608], [1.83, 2.329, 13.218], [4.326, 9.26, 6.363], [7.028, 4.199, 6.011], [9.372, 4.781, 9.15], [9.742, 7.761, 12.004], [3.38, 8.829, 8.728], [7.637, 2.713, 6.22], [5.595, 8.916, 10.194], [4.957, 1.878, 12.471], [1.472, 2.885, 6.28], [3.749, 5.754, 11.642], [7.525, 9.225, 12.016], [5.994, 8.704, 11.744], [0.607, 7.782, 6.413], [2.448, 4.826, 11.515], [0.201, 0.11, 6.534], [9.05, 9.144, 11.466], [5.973, 4.365, 11.976], [0.343, 2.182, 12.571], [7.964, 7.987, 20.675], [7.3, 6.417, 16.091], [1.792, 2.91, 7.872], [9.182, 0.542, 6.223], [5.323, 5.688, 11.285], [7.882, 2.27, 9.644], [9.522, 5.233, 7.633], [6.572, 2.177, 10.576], [1.156, 1.592, 10.202], [10.381, 8.952, 8.969], [7.81, 1.194, 6.719], [5.103, 0.162, 6.756], [3.623, 8.076, 7.302], [0.089, 3.844, 9.578], [9.08, 1.776, 10.577], [5.194, 0.178, 8.363], [0.514, 9.245, 5.699], [6.644, 5.122, 7.306], [0.252, 3.848, 5.807], [9.777, 5.136, 6.045], [4.1, 0.541, 12.181], [2.441, 3.742, 12.71], [8.309, 4.967, 5.324], [7.789, 5.479, 20.912], [6.226, 9.334, 22.766], [6.227, 6.615, 22.582], [2.729, 7.87, 24.164], [2.728, 6.616, 22.582], [7.924, 10.65, 20.859], [9.85, 7.138, 20.55], [6.224, 2.614, 24.155], [1.404, 2.306, 17.424], [4.474, 1.321, 24.52], [4.533, 10.733, 20.871], [7.975, 10.452, 23.052], [0.976, 5.207, 23.07], [2.723, 4.089, 22.773], [4.603, 9.546, 19.164], [7.972, 3.761, 24.59], [9.723, 2.614, 24.158], [9.725, 4.092, 22.777], [2.813, 5.527, 18.811], [4.3, 4.051, 19.299], [0.765, 7.755, 17.571], [7.975, 9.016, 24.586], [2.719, 1.366, 22.569], [9.73, 6.62, 22.588], [9.722, 1.367, 22.569], [2.728, 9.336, 22.766], [2.293, 3.285, 19.828], [0.973, 3.761, 24.591], [6.224, 1.363, 22.568], [4.519, 5.455, 20.895], [4.475, 5.204, 23.062], [2.835, 1.563, 20.547], [4.772, 5.19, 16.024], [6.199, 6.944, 20.49], [4.477, 9.018, 24.585], [2.86, 6.857, 20.422], [8.234, 4.182, 19.468], [0.967, 4.578, 18.967], [9.79, 8.932, 19.461], [8.147, 4.363, 17.477], [6.226, 7.868, 24.165], [4.96, 7.799, 16.523], [4.531, 8.019, 20.795], [5.714, 5.892, 18.563], [7.972, 1.32, 24.525], [4.479, 6.573, 24.537], [7.246, 0.713, 15.875], [8.048, 2.651, 20.833], [6.312, 3.43, 19.236], [4.476, 10.452, 23.048], [1.199, 8.05, 20.646], [1.016, 5.525, 20.864], [7.977, 6.573, 24.542], [4.147, 2.437, 18.036], [9.727, 9.339, 22.774], [0.923, 10.981, 20.775], [9.575, 1.376, 20.371], [6.226, 4.088, 22.77], [0.984, 6.573, 24.545], [2.722, 2.614, 24.157], [6.375, 3.036, 15.806], [6.254, 1.739, 20.469], [5.479, 1.451, 16.856], [3.816, 1.444, 15.691], [0.977, 10.454, 23.05], [0.971, 1.319, 24.525], [9.729, 7.871, 24.17], [1.272, 9.349, 18.968], [7.975, 5.206, 23.067], [9.474, 1.813, 15.934], [4.473, 3.762, 24.586], [0.98, 9.017, 24.584], [6.284, 8.438, 19.019], [8.761, 10.629, 16.706], [7.805, 2.52, 14.983], [4.352, 10.25, 17.272], [1.798, 8.214, 14.948], [2.713, 10.839, 18.991], [9.7, 5.805, 19.077], [7.391, 2.47, 13.19], [4.956, 9.674, 12.611], [10.068, 3.159, 19.501], [2.741, 0.922, 17.011], [7.959, 9.406, 19.247], [1.348, 10.075, 16.979], [2.686, 0.965, 12.895], [10.957, 8.314, 15.929], [9.95, 6.949, 15.493], [9.034, 11.191, 18.521], [10.918, 2.94, 16.108], [2.988, 8.288, 18.888], [8.177, 9.081, 17.414], [1.551, 2.556, 14.781], [6.235, 11.083, 18.787], [4.506, 2.739, 20.849], [5.708, 6.336, 16.793], [9.055, 5.275, 16.275], [10.802, 4.671, 16.913], [9.893, 9.641, 15.42]]}, "run_times": ["melt and quench of 2 cells with the learned potential PET-MAD, 64 runs (171 atoms): 2,274 to 5,690 s each on 4 vCPUs (AMD EPYC, Intel Xeon).", "r²SCAN relaxation, 128 runs (171 atoms): 137 to 883 s each on 16 vCPUs (AMD EPYC, Intel Xeon).", "HSE06 single point, 3 runs (171 atoms): 1,009 to 1,162 s each on 16 vCPUs (AMD EPYC)."]}